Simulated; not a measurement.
{"formula": "FePd2Pt3", "space_group": "Cmmm", "property": "magnetocrystalline anisotropy and orbital moments", "method": {"name": "r²SCAN with spin–orbit coupling, in the projected form, by second variation, summed by tetrahedra", "program": "dft", "known_error": "On 20 ferromagnetic metals in our tests, given their measured structures and orders, it had the measured easy direction for 16 and the anisotropy constant within a factor of two for 10, but another order can reverse its sign. r²SCAN has no unique form for spins that can tilt. On 60 random magnets with small cells, in the DFT code but with smearing, older PAW data and coarser k-meshes, the spin–orbit part in its multicollinear form, which we trust less, differed from the projected form's by a median of 21%, and had the other sign for 6. In the projected form, second variation came within 10% of self-consistent runs for 56 of the 58 of those that had both."}, "notes": ["The anisotropy field is 2K/M, the magnetic hardness is √(K/μ₀M²), and the bound on the energy product is for a coercivity as large as that field.", "With so heavy an element, second variation can be a third off a self-consistent result.", "The anisotropy is for 0 K, and includes the dipolar energy. We haven't tested the orbital moments against measurements.", "An element's sites are numbered as they come in the structure.", "The remaining notes are on the crystal's structure and ground state.", "r²SCAN can give a metal moments that are too large, or that the real one lacks, and can choose the wrong order."], "structure": {"cell": {"a": 3.904, "b": 11.79, "c": 7.694}, "sites": [["Fe", "4i", 0, 0.3395, 0], ["Pd", "2a", 0, 0, 0], ["Pd", "2d", 0, 0, 0.5], ["Pd", "4j", 0, 0.3312, 0.5], ["Pt", "4l", 0, 0.5, 0.2456], ["Pt", "8n", 0, 0.1698, 0.233]], "relaxed_in": "r²SCAN", "starting_structure": "a calculated one from the Alexandria database"}, "values": {"anisotropy_constant_MJ_per_m3": 5.46, "anisotropy_energy_meV_per_magnetic_atom": 3.0, "easy_axis": "c", "direction_is_clear_of_the_k_point_error": true, "anisotropy_field_T": 20, "magnetic_hardness_parameter": 3.88, "bound_on_the_energy_product_kJ_per_m3": 91, "spin_magnetisation_T": 0.67, "orbital_moments_μB": {"spins along c": {"Fe": 0.084, "Pd1": 0.006, "Pd2": 0.02, "Pd3": 0.026, "Pt1": 0.076, "Pt2": 0.088}, "spins along a": {"Fe": 0.073, "Pd1": -0.004, "Pd2": 0.015, "Pd3": -0.003, "Pt1": 0.09, "Pt2": 0.113}}}, "ground_state": {"method": "r²SCAN", "program": "dft", "energy_above_hull_meV_per_atom": 0, "magnetic_order": "ferromagnetic"}, "notes_on_the_results": {"notes": ["Spin–orbit coupling is added to the collinear state by second variation. In r²SCAN the spin moments within atomic spheres are Fe 3.52, Pd1 0.38, Pd2 0.30, Pd3 0.25, Pt1 0.36, Pt2 0.40 μB. The magnetic atoms are taken to be those of Fe.", "The easiest direction is c. Spins along a cost 3.02 meV per magnetic atom more, and along b, the hardest, 3.10. The barrier between the first two is K = 5.46 MJ/m³, to within about 0.21 from the k-points and how they are summed.", "In meV per magnetic atom, the energy along a less that along c is made of +3.11 from spin–orbit coupling in second variation with smearing, −0.03 from removing the smearing and −0.07 from the dipolar fields between the atoms (without a sample's shape). Half the change in each element's spin–orbit energy is Fe −0.36, Pd −0.72, Pt +3.37. That splits what two elements cause together equally between them, and would add up to the first part if second order were exact.", "Orbital moments are means over a site's atoms, projected on orthogonalised (Löwdin) atomic orbitals, in second variation, and positive where parallel to the atom's spin.", "The dipolar part is summed over the spin density of the run without spin–orbit coupling. It leaves out each atom's field on itself, taking an atom to be all the points that lie nearest to it.", "In its projected form, r²SCAN sees the spin density only along the direction that is being tested, so a tilt of the spins away from that direction has no exchange field.", "The finest k-mesh has 2,400 points. The directions' energies are summed on it by tetrahedra, which have no smearing but converge more slowly with the k-mesh. The density, the spin and orbital moments and the elements' shares have a Gaussian smearing of 0.1 eV. The PAW data and the cutoff, of 627 eV, are the defaults of the DFT code."]}, "run_times": {"this_property": ["r²SCAN single point (12 atoms, 300 k-points, spin-polarised): 30 s on 8 vCPUs (Intel Xeon).", "NumPy and SciPy, dipolar sum over the spin density: 4 s on 8 vCPUs (Intel Xeon).", "r²SCAN single point with force-theorem magnetic anisotropy, continued from the converged state (12 atoms, 300 k-points, 2,400-point k-mesh for the non-self-consistent bands, spin-polarised): 6.4 min on 8 vCPUs (Intel Xeon).", "Together these used 56 vCPU-minutes."]}}